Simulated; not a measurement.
{"formula": "Ca2Cu(AsO4)2·2H2O", "space_group": "P2_1/c", "property": "band gap and magnetic moments under pressure", "method": {"name": "r²SCAN, from cells of slightly less and more volume with the shape and atoms relaxed, at 0 K", "program": "dft", "known_error": "In our tests of r²SCAN on nine mostly stiff crystals without moments, the gap's dE/d ln V was on average 1.0 eV from the measured one and its dE/dP 7 meV per GPa, though a soft crystal's error per GPa can be many times that, and those tests say nothing of a magnet's slopes."}, "notes": ["The remaining notes are on the crystal's structure and ground state.", "r²SCAN can choose the wrong magnetic order, or give one to a crystal that really has none."], "caution": "The crystal's structure or ground state is in some doubt; see the notes after the results.", "structure": {"cell": {"a": 5.887, "b": 12.777, "c": 5.752, "beta": 110.23}, "sites": [["Ca", "4e", 0.4347, 0.1226, 0.7901], ["Cu", "2a", 0, 0, 0], ["H", "4e", 0.0869, 0.2058, 0.0142], ["H", "4e", 0.2855, 0.1431, 0.2169], ["As", "4e", 0.23, 0.6219, 0.0429], ["O", "4e", 0.0435, 0.1764, 0.5239], ["O", "4e", 0.1744, 0.1357, 0.045], ["O", "4e", 0.2403, 0.538, 0.8136], ["O", "4e", 0.3076, 0.5543, 0.3112], ["O", "4e", 0.4539, 0.7065, 0.0467]], "relaxed_in": "r²SCAN", "starting_structure": "a measured one from the Crystallography Open Database"}, "values": {"gap_slope_with_pressure_meV_per_GPa": -47.1, "gap_slope_with_log_volume_eV": 3.48, "least_direct_gap_slope_with_log_volume_eV": 3.67, "log_moment_slope_with_log_volume": 0.03, "hydrostatic_bulk_modulus_GPa": 73.8}, "ground_state": {"method": "r²SCAN", "program": "dft", "energy_above_hull_meV_per_atom": 0, "band_gap_eV": 1.72, "magnetic_order": "ferromagnetic", "kind_of_order_is_decided_in_this_method": false}, "notes_on_the_results": {"notes": ["With 2% less and more volume (steps of 0.02 in ln V), and the shape and atoms relaxed, in the same magnetic order, the pressure changes by +1.56 and −1.39 GPa, which is a bulk modulus of 73.8 GPa. Each 1% of volume changes a by 0.39%, b by 0.28% and c by 0.43%, and the angles too.", "The r²SCAN gap changes by −72 meV when squeezed and by +67 meV when stretched, so dE/d ln V is 3.48 eV and dE/dP is −47.1 meV per GPa.", "The least direct gap changes by −77 meV when squeezed and by +70 meV when stretched, so its dE/d ln V is 3.67 eV and its dE/dP is −49.7 meV per GPa.", "The integral of the spin density's size, which is 0.06 μB per atom, changes by −0.05% when squeezed and by +0.05% when stretched, so d ln m/d ln V is 0.03. The net moment doesn't change.", "The remaining notes are on the crystal's structure and ground state.", "The magnetic order is undecided, since the lowest states are too close to rank with confidence.", "Without a U, the gap in r²SCAN of a compound with moments on an open d shell can be several times too narrow."]}, "run_times": {"this_property": ["r²SCAN relaxation in a fixed cell, 7 runs (38 atoms, 96 k-points, spin-polarised): from 81 s (2 steps) to 3.4 min (7 steps) on 16 vCPUs (Intel Xeon), summing to 17 min.", "r²SCAN single point with band energies, 3 runs (38 atoms, 96 k-points, spin-polarised): from 59 s (bands at 36 k-points) to 65 s (bands at 34 k-points) on 16 vCPUs (Intel Xeon), summing to 3.1 min.", "Together these used 5.3 vCPU-hours."]}}